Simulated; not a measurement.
{"formula": "HfTi5Rh6", "space_group": "Immm", "property": "a calculation that gave no result", "of": {"calculation": "a calculation of field gradients", "settings": {"element": "Ti", "spin_orbit": false}}, "method": {"name": "a calculation of field gradients, for the crystal as relaxed in r²SCAN", "program": "dft"}, "caution": "The crystal's structure or ground state is in some doubt; see the notes after the results.", "structure": {"cell": {"a": 4.224, "b": 6.9, "c": 12.445}, "sites": [["Hf", "2a", 0, 0, 0], ["Ti", "2d", 0.5, 0, 0.5], ["Ti", "4i", 0, 0, 0.3186], ["Ti", "4j", 0.5, 0, 0.1562], ["Rh", "4h", 0, 0.2163, 0.5], ["Rh", "8l", 0, 0.2719, 0.168]], "relaxed_in": "r²SCAN", "starting_structure": "a calculated one from the Alexandria database"}, "ground_state": {"method": "r²SCAN", "program": "dft", "energy_above_hull_meV_per_atom": 22, "magnetic_order": "antiferromagnetic"}, "notes_on_the_results": {"notes": ["The electrons settled in another state when they were calculated again.", "The remaining notes are on the crystal's structure and ground state.", "Only some starts reach its moments, and DFT often gives such a metal moments that the real one lacks, so this one's may not be real."]}, "run_times": {"this_calculation": ["r²SCAN single point with electric field gradients, 3 runs (24 atoms, spin-polarised): from 3.0 min (240 k-points) to 5.1 min (528 k-points) on 16 vCPUs (AMD EPYC), summing to 12 min."]}}